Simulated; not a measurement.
{"formula": "AmCl4", "space_group": "P-1", "property": "effective masses", "method": {"name": "r²SCAN+rVV10 without spin–orbit coupling or phonons, as the bare bands' conductivity masses, averaged over each edge's carriers at 300 K", "program": "The DFT code and BoltzTraP2 26.3.1"}, "notes": ["A carrier's mass is the harmonic mean over directions.", "The distance to the next band is the least at one k-point, among the states within 0.1 eV of the edge.", "A density-of-states mass is that of one band with both spins which would hold as many carriers.", "The moments are held in their order, which a real crystal may have lost at 300 K. Another order, even of nearly the same energy, can halve or double a heavy mass.", "Values are capped at 50 mₑ. A heavier mass is only rough, and the interpolation's noise can make it far too light.", "In reality an actinide's 5f bands are much changed by spin–orbit coupling and by correlation, which are left out, so the figures for any edge that is made of them are only a rough guide.", "Coordinates of k are in the reciprocal axes of the conventional cell.", "The remaining notes are on the crystal's structure and ground state.", "Nearly all the compounds of Am from which the hull is built are copies of like elements' compounds, so a missing competing phase is likelier than usual.", "A partly filled 5f shell has several states in r²SCAN, and a calculation can end in one that is up to 0.1 eV per atom above the lowest, with another gap and another ranking of the magnetic orders. In our tests against measurement, r²SCAN bound trivalent americium too weakly, by about 0.8 eV for each Am atom, and tetravalent by 0.4. So it can make americium divalent where it really isn't.", "r²SCAN puts the filled 5f levels of americium too high and the empty ones too low, so the real gap may be much wider than r²SCAN's, as it was by 1.5 to 2 eV in our tests of three dioxides.", "The ground state's two gaps alone don't show whether spin–orbit coupling has inverted the bands.", "With spin–orbit coupling a gap in r²SCAN+rVV10 is usually too narrow, unless the bands are inverted, so it needn't be nearer the real one than the gap without.", "r²SCAN+rVV10 can choose the wrong magnetic order, or give one to a crystal that really has none."], "caution": "Some of these results are doubtful; see the notes after them.", "values": {"electron_mass_mₑ": 42, "electron_masses_by_direction_mₑ": {"at 7° from [10−1]": 33, "at 15° from [1−11]": 39, "at 19° from [111]": "over 50"}, "electron_mass_within_layers_mₑ": 40, "electron_density_of_states_mass_mₑ": 11, "effective_density_of_conduction_states_at_300_K_per_cm3": 9.2e+20, "conduction_bottom_at": "zone-boundary point k = (0, 0.5, 0.5)", "distance_to_the_next_conduction_band_of_its_spin_eV": 0.0, "distance_to_the_conduction_bottom_of_the_other_spin_eV": 1.21, "hole_mass_mₑ": 4.3, "hole_masses_by_direction_mₑ": {"at 20° from c": 2.9, "at 21° from [1−10]": 4.8, "at 22° from [110]": 6.6}, "hole_mass_within_layers_mₑ": 4.1, "hole_density_of_states_mass_mₑ": 2.3, "effective_density_of_valence_states_at_300_K_per_cm3": 9e+19, "valence_top_at": "Γ", "distance_to_the_next_valence_band_of_its_spin_eV": 0.17, "distance_to_the_valence_top_of_the_other_spin_eV": 1.51}, "structure": {"cell": {"a": 7.013, "b": 6.823, "c": 7.083, "alpha": 67.23, "beta": 67.15, "gamma": 70.04}, "sites": [["Am", "2i", 0.181, 0.0108, 0.1774], ["Cl", "2i", 0.0551, 0.711, 0.5674], ["Cl", "2i", 0.1249, 0.737, 0.0201], ["Cl", "2i", 0.3538, 0.0956, 0.4786], ["Cl", "2i", 0.4275, 0.2701, 0.8488]], "relaxed_in": "r²SCAN+rVV10", "starting_structure": "a guess, made by putting other elements into another crystal's structure, with its cell estimated from like compounds, by learned potentials and a fit to DFT's volumes"}, "ground_state": {"method": "r²SCAN+rVV10", "program": "dft", "energy_above_hull_meV_per_atom": 60, "magnetic_order": "ferromagnetic", "kind_of_order_is_decided_in_this_method": false}, "notes_on_the_results": {"notes": ["Spin–orbit coupling, which is left out, takes much of r²SCAN+rVV10's gap, so the real masses may be far from these, and even several times lighter.", "Electrons, whose edge lies at the zone-boundary point k = (0, 0.5, 0.5): 32.7 mₑ at 7° from [10−1], 39.4 at 15° from [1−11] and 66 at 19° from [111], with a harmonic mean of 42.2. Within the layers the mass runs from 32.8 mₑ at 3° from [10−1] to 51 at 2° from [101], with a harmonic mean of 39.8, or 39.6 with the heavier counted as 50. Their density-of-states mass, that of one band with both spins which would hold as many carriers as all their valleys do, is 11.0 mₑ. At the edge's own wavevector, the next band of its spin lies 0.15 eV higher. Among the states within 0.1 eV of the edge, that vertical distance falls to zero. The other spin's edge lies about 1.21 eV higher.", "The gap of these bands, 0.37 eV, is well under HSE06's, 2.68, so their edges may be other states than the real ones, or have other shapes.", "The remaining notes are on the crystal's structure and ground state.", "The ground state's moments on americium are the spins alone, without the orbital moments that spin–orbit coupling brings. The real moments on americium, and their order, may be quite different, or they may vanish.", "The magnetic order is undecided, since the lowest states are too close to rank with confidence.", "The gap depends on the order: in r²SCAN+rVV10 and on the same k-points, another state, with opposed spins and no net moment, has a gap that is 0.08 eV wider."], "on_the_method": {"known_error": "We have no test on magnets or on bands as narrow as its electrons' and holes', whose masses depend strongly on the functional, and whose real carriers often hop as small polarons."}}, "run_times": {"this_property": ["r²SCAN+rVV10 single point with band energies, 4 runs (10 atoms, 168 k-points, spin-polarised): from 2.1 min (bands at 320 k-points) to 2.6 min (bands at 106 k-points) on 16 vCPUs (Intel Xeon), summing to 9.3 min.", "BoltzTraP2, band interpolation and Boltzmann transport (10 atoms, 7 bands, 368 irreducible k-points): 5 s on 4 vCPUs (Intel Xeon).", "Together these used 2.5 vCPU-hours."]}}